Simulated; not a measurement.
{"formula": "BaAgP3O9", "space_group": "P2_12_12_1", "property": "point defect", "of": {"defect": "O vacancy", "site": ["O", "4a", 0.1886, 0.6994, 0.1287]}, "method": {"name": "HSE06 supercell at one k-point, with the atoms held where r²SCAN left them after a search in PBEsol, and corrected for its size", "program": "VASP 6.6.1, with our DFT code for the band gap and the permittivities, and pydefect 0.10.1 for the correction", "known_error": "Seven anion vacancies' levels were 0.5 eV from measured ones on average."}, "notes": ["VASP then ran HSE06 on one of the defect's structures and on the perfect cell, with the atoms held. Those are the states that were stable in r²SCAN or might become so, and the hybrid hasn't tested any other charge. The valence-band top is the perfect cell's highest level, moved by r²SCAN's step from its k-point to the true top, and the gap of 5.1 eV is HSE06's by our DFT code.", "The remaining notes are on the crystal's structure and ground state.", "r²SCAN puts Cu's and Ag's filled d levels too high, so such a compound's gap is typically 0.8 to 1.5 eV too narrow, and can close."], "caution": "Some of these results are doubtful; see the notes after them.", "structure": {"cell": {"a": 5.91, "b": 11.113, "c": 12.358}, "sites": [["Ag", "4a", 0.1029, 0.0166, 0.3665], ["Ba", "4a", 0.0958, 0.3904, 0.4187], ["P", "4a", 0.0896, 0.2956, 0.6854], ["P", "4a", 0.1055, 0.6537, 0.6432], ["P", "4a", 0.1113, 0.9138, 0.6317], ["O", "4a", -0.0075, 0.0627, 0.9308], ["O", "4a", 0.0139, 1.001, 0.5526], ["O", "4a", 0.0837, 0.1797, 0.763], ["O", "4a", 0.0766, 0.4021, 0.7732], ["O", "4a", 0.1062, 0.7815, 0.5806], ["O", "4a", 0.1154, 0.7979, 0.886], ["O", "4a", 0.1633, 0.0587, 0.1796], ["O", "4a", 0.1733, 0.3673, 0.1978], ["O", "4a", 0.1886, 0.6994, 0.1287]], "relaxed_in": "r²SCAN", "starting_structure": "a measured one from the Crystallography Open Database"}, "values": {"host_band_gap_eV": 5.13, "stable_charges": [0], "further_charges_may_be_stable": true, "transition_levels": []}, "ground_state": {"method": "r²SCAN", "program": "our DFT code", "energy_above_hull_meV_per_atom": 0, "magnetic_order": "none"}, "notes_on_the_results": {"notes": ["Charges from +2 to 0 were calculated, in a supercell of 112 atoms whose images lie 11.8 Å apart. There, at one mean-value k-point, away from Γ, VASP relaxed six defect structures with PBEsol, and then, with r²SCAN, the best at each charge that the defect held. A relaxation stops, often at its first step in the second functional, once it is predicted to gain under 4 meV more in the first or 8 meV in the second, and that gain is counted. One that runs out of steps may have up to 50 meV left. The size correction (after Kumagai and Oba) uses a static permittivity of 6.3 to 7.2 by axis. Of two sites it is on the one that is lowest at a charge of +2, by 0.06 eV in PBEsol. Its other charges were started only there, and on another site its levels may differ. Of the nine sites that O has, only three were calculated.", "The defect is neutral at every Fermi level, with no level found in the gap. No positive state was found to be stable in the gap. No negative state was found to be stable in the gap.", "Counting from the valence-band top, the study from r²SCAN's energies, in the same gap, has no level in the gap.", "At a charge of 0, its nearest P (at first 1.49 Å away) moves about 0.25 Å inwards.", "It didn't settle on every site, so a lower one may have been missed. No run was made at a negative charge, since the search stops where PBEsol shows no level of the defect's own for more electrons, so such a state isn't ruled out.", "The study in r²SCAN has these doubts, which the hybrid hasn't tested. At a charge of +2, the P that has lost its O may regain a fourth bond by sharing an anion from nearby. Two thirds of such vacancies relaxed to that form in our runs, but no starting structure had it, and this one may have missed it. Of eight that missed it and were repeated in a larger supercell, two reached it there, in zircon-type YVO₄ and ScVO₄, and their energies fell by 1.7 and 1.0 eV. So here the energy at +2 may be too high, and a level too low or missing.", "HSE06 often makes so wide a gap too narrow, by a few tenths of an eV or, in the widest, by over 2 eV, so levels may lie further from one edge or both than is given, and one just inside the true gap may be missed."]}, "run_times": {"this_property": ["Our DFT code, r²SCAN single point (56 atoms, 12 k-points): 60 s on 4 vCPUs (AMD EPYC).", "Our DFT code, HSE06 single point with band energies (56 atoms, 8 k-points, bands at 1 k-point): 4.8 min on 32 vCPUs (AMD EPYC).", "Our DFT code, r²SCAN single point with band energies (56 atoms, 45 k-points, bands at 4 k-points): 41 s on 16 vCPUs (AMD EPYC).", "Our DFT code, r²SCAN DFPT Γ-point phonons, permittivity and Born charges with their ground state (56 atoms, 12 k-points, further k-points of its own for the field's response): 6.8 min on 16 vCPUs (AMD EPYC).", "pydefect, finite-size charge corrections, 4 runs: 3 s each on 4 vCPUs (AMD EPYC), summing to 12 s.", "Its runs, timed or not, include those on the perfect crystal, and the semilocal search for the defect's structures."]}}